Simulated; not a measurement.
{"formula": "SrAg2NpCl8", "space_group": "P-1", "property": "relaxed structure and formation energy", "method": {"name": "r²SCAN+U (U = 1 eV on Np)", "program": "dft", "known_error": "On 18 oxides and halides of Np and Pu in our tests, each left out of the fit of its elements' energies, it missed measured formation enthalpies by 0.04 eV per atom on average, but, partly against estimated enthalpies, it put some halides 0.05 to 0.27 too low."}, "notes": ["A learned potential took the relaxation's first steps, and DFT finished it. No distortion of lower symmetry was looked for, except any that an order of spins or orbitals brings, so the crystal may be unstable against one.", "The values with spin–orbit coupling rest on a further run, with no atom moved and the spins started along c. All the others leave it out.", "The hull is built from a list of measured and predicted phases of these elements, in the same method. Most of those were relaxed by a learned potential and then loosely by DFT, which in a few left the potential's cell as it was.", "The energies of the metals with a U, and of O₂, F₂ and Cl₂, each have a shift that is fitted to measured formation enthalpies.", "In our tests on halides, partly against estimated enthalpies, the method favoured trivalent Np too much, by up to 0.25 eV per atom, which bears on the energy above the hull.", "A label such as Cl1 counts that element's sites, in the structure's order.", "The formation energy is relative to fcc Ag, fcc Sr (ferromagnetic in r²SCAN, unlike the real metal; the moments lower that metal by about 8 meV per Sr atom), Np's fitted energy and Cl₂'s fitted energy.", "Our list of phases has no other structure of this formula, so none was compared.", "The moments on neptunium are the spins alone, without the orbital moment, which opposes the spin and is usually as large or larger. The real moments on neptunium, and their order, may be quite different, or they may vanish.", "Neptunium has no stable isotope, so this crystal is radioactive.", "The formation energy isn't corrected for spin–orbit coupling.", "In our tests on NpO₂ and PuO₂, the gap in r²SCAN+U was 0.9 to 1.4 eV too narrow (against the measured gaps in McCleskey et al., J. Appl. Phys. 113, 013515, 2013).", "r²SCAN+U can choose the wrong magnetic order, or give one to a crystal that really has none."], "caution": "Some of these results are doubtful; see the notes after them.", "structure": {"cell": {"a": 6.539, "b": 6.667, "c": 8.619, "alpha": 72.76, "beta": 89.21, "gamma": 79.33}, "sites": [["Ag", "2i", 0.5037, 0.3196, 0.1992], ["Sr", "1a", 0, 0, 0], ["Np", "1b", 0, 0, 0.5], ["Cl", "2i", 0.0912, 0.2568, 0.2148], ["Cl", "2i", 0.1293, 0.2173, 0.6739], ["Cl", "2i", 0.3679, 0.7662, 0.5138], ["Cl", "2i", 0.4064, 0.7435, 0.0695]], "relaxed_in": "r²SCAN+U (U = 1 eV on Np)", "before_relaxation": {"source": "a calculated one from the Alexandria database", "space_group": "P-1", "cell": {"a": 6.685, "b": 6.969, "c": 8.655, "alpha": 75.77, "beta": 89.89, "gamma": 79.37}, "sites": [["Ag", "2i", 0.4822, 0.3549, 0.1999], ["Sr", "1a", 0, 0, 0], ["Np", "1b", 0, 0, 0.5], ["Cl", "2i", 0.1087, 0.2311, 0.2294], ["Cl", "2i", 0.129, 0.2023, 0.6844], ["Cl", "2i", 0.3535, 0.7632, 0.5225], ["Cl", "2i", 0.3919, 0.7411, 0.0586]]}}, "values": {"formation_energy_eV_per_atom": -1.749, "energy_above_hull_meV_per_atom": 46, "band_gap_eV": 1.38, "gap_is_direct": true, "least_direct_gap_eV": 1.38, "density_g_per_cm3": 3.88, "volume_Å3_per_atom": 29.36, "magnetic_order": "ferromagnetic", "kind_of_order_is_decided_in_this_method": false, "net_moment_μB_per_formula_unit": 3.0, "band_gap_with_spin_orbit_eV": 1.41, "dimensions_of_bonding": 3, "is_polar": false, "nearest_neighbours_Å": {"Ag–Cl": 2.49, "Np–Cl": 2.6, "Sr–Cl": 2.85}, "neighbours": {"Ag": "4 Cl at 2.49 to 2.80 Å [AgCl₄, with angles of 93 to 144°]", "Sr": "6 Cl (2 at 2.85, 2 at 2.95 and 2 at 3.00 Å) [SrCl₆ octahedron, angles 74 to 106°]", "Np": "6 Cl (2 at 2.60, 2 at 2.61 and 2 at 2.68 Å) [NpCl₆ octahedron, angles 85 to 95°]", "Cl1": "1 Np at 2.68 Å, 1 Ag at 2.80 Å and 1 Sr at 3.00 Å", "Cl2": "1 Np at 2.61 Å and 1 Sr at 2.95 Å", "Cl3": "1 Ag at 2.49 Å and 1 Np at 2.60 Å", "Cl4": "2 Ag at 2.52 and 2.67 Å and 1 Sr at 2.85 Å"}, "shortest_distances_of_other_pairs_Å": {"Ag–Ag": 3.56}, "lowest_mixture_of_other_formulas": [{"formula": "Ag2NpCl6", "space_group": "Pnnm", "share_of_atoms": 0.75, "formation_energy_eV_per_atom": -1.448, "structure_is_from": "OQMD"}, {"formula": "SrCl2", "space_group": "Fm-3m", "share_of_atoms": 0.25, "formation_energy_eV_per_atom": -2.837, "structure_is_from": "the Materials Project"}], "energy_above_that_mixture_meV_per_atom": 46}, "notes_on_the_results": {"notes": ["Another state ties with parallel spins, which are shown by convention.", "The lowest orders that were compared lie within 1 meV per magnetic atom of each other, so in this method the crystal would order only below about 10 K, if at all, unless other pairs of spins couple more strongly.", "Through its 4 Cl, Ag shares an edge with 1 Ag, and corners with 3 Sr and 2 Np. Through its 6 Cl, Sr shares edges with 2 Np, and corners with 6 Ag. Through its 6 Cl, Np shares edges with 2 Sr, and corners with 4 Ag.", "The magnetic order is undecided, since the lowest states are too close to rank with confidence.", "Occupations of the f shells' natural orbitals, out of 1 for each spin, with U = 1 eV on Np: Np, majority 1.00 × 3, 0.18, 0.15, 0.12, 0.00 and minority 0.11, 0.10, 0.08, 0.03 × 2, 0.02, 0.00. These 5f orbitals are found without spin–orbit coupling, which would mix them, so the real states are combinations of them.", "The electrons with a U may settle in several states, and this is the lowest that a search found in this cell.", "The band gap is direct, at the zone-boundary point k = (0, 0, 0.5). Both edges of the gap belong to the majority spin. The valence bands are as high at a point near k = (0.45, 0.34, 0.57), to within 0.01 eV. Here k is in the reciprocal axes of the conventional cell."]}, "run_times": {"relaxation_and_ground_state": ["The learned potential PET-OMat, first guess at the structure, which DFT may not use (12 atoms): 6 s on 4 vCPUs (AMD EPYC).", "r²SCAN+U single point, 18 runs (spin-polarised): from 19 s (12 atoms, 36 k-points, light settings) to 2.9 min (24 atoms, 60 k-points) on 16 vCPUs, summing to 17 min.", "r²SCAN+U single point, 3 runs (12 atoms, light settings): from 26 s to 74 s (both of those: 18 k-points, spin-polarised) on 4 vCPUs (Intel Xeon), summing to 2.8 min.", "r²SCAN+U search for the lowest filling of the orbitals, 2 runs (12 atoms, spin-polarised, light settings): 30 s (8 k-points) and 52 s (12 k-points) on 4 vCPUs (Intel Xeon).", "r²SCAN+U relaxation (12 atoms, 36 k-points, spin-polarised, 14 steps): 7.4 min on 16 vCPUs (Intel Xeon).", "r²SCAN+U single point with band energies, 3 runs (12 atoms, spin-polarised): from 13 s (18 k-points, bands at 17 k-points) to 2.3 min (120 k-points, bands at 106 k-points) on 16 vCPUs, summing to 4.5 min.", "r²SCAN+U+SOC single point with band energies (12 atoms, 18 k-points, bands at 17 k-points): 2.2 min on 16 vCPUs (Intel Xeon).", "Together these used 8.5 vCPU-hours."]}}